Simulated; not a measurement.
{"formula": "LiNpSn2Br8", "space_group": "P2/m", "property": "magnetic ground state among collinear orders", "method": {"name": "r²SCAN+U (U = 1 eV on Np)", "program": "dft", "known_error": "Our tests don't give its error for the magnetic order of a compound of Np or Pu, and it can choose the wrong order, or give one to a crystal that really has none."}, "notes": ["The moments are spins alone, and a site's is that within a sphere whose radius is about 0.4 of its atom's shortest bond.", "The values with spin–orbit coupling rest on a further run, with no atom moved and the spins started along c. All the others leave it out. A small change in an actinide's spin doesn't show that the coupling matters little.", "The moments on neptunium are the spins alone, without the orbital moment, which opposes the spin and is usually as large or larger. The real moments on neptunium, and their order, may be quite different, or they may vanish.", "With spin–orbit coupling a gap in r²SCAN+U is usually too narrow, so it needn't be nearer the real one than the gap without."], "caution": "Some of these results are doubtful; see the notes after them.", "values": {"magnetic_order": "ferromagnetic", "kind_of_order_is_decided_in_this_method": false, "net_moment_μB_per_formula_unit": 4.0, "magnetisation_T": 0.11, "site_moments_μB": {"Np": 3.78}, "with_spin_orbit": {"sizes_of_spin_moments_μB": {"Np": 3.65}, "net_spin_moment_μB_per_formula_unit": 3.88}, "without_it_on_the_same_k_points": {"sizes_of_spin_moments_μB": {"Np": 3.78}, "net_spin_moment_μB_per_formula_unit": 4.0}, "list_of_orders": [{"order": "spins opposed in all of the Np–Np pairs at 6.72 Å, none at 7.16 Å and none at 8.51 Å", "energy_meV_per_magnetic_atom": -0.2}, {"order": "spins opposed in none of the Np–Np pairs at 6.72 Å, all at 7.16 Å and none at 8.51 Å", "energy_meV_per_magnetic_atom": -0.2}, {"order": "spins opposed in all of the Np–Np pairs at 6.72 Å, all at 7.16 Å and none at 8.51 Å", "energy_meV_per_magnetic_atom": -0.1}, {"order": "spins opposed in none of the Np–Np pairs at 6.72 Å, all at 7.16 Å and all at 8.51 Å", "energy_meV_per_magnetic_atom": -0.1}, {"order": "parallel spins", "energy_meV_per_magnetic_atom": 0}]}, "structure": {"cell": {"a": 6.722, "b": 8.509, "c": 7.158, "beta": 92.54}, "sites": [["Li", "1a", 0, 0, 0], ["Np", "1b", 0, 0.5, 0], ["Sn", "2l", 0.5, 0.2383, 0.5], ["Br", "2m", 0.2633, 0, 0.6566], ["Br", "2n", 0.2363, 0.5, 0.671], ["Br", "4o", 0.2334, 0.2351, 0.1502]], "relaxed_in": "r²SCAN+U (U = 1 eV on Np)", "starting_structure": "a calculated one from the Alexandria database"}, "ground_state": {"method": "r²SCAN+U", "program": "dft", "energy_above_hull_meV_per_atom": 48}, "notes_on_the_results": {"notes": ["By their coarse meshes of k-points, the list's energies can be several meV off.", "The lowest orders that were compared lie within 1 meV per magnetic atom of each other, so in this method the crystal would order only below about 10 K, if at all, unless other pairs of spins couple more strongly.", "The magnetic order is undecided, since the lowest states are too close to rank with confidence. One of them has opposed spins and no net moment, and the values are for another.", "This is the lowest state found from eight collinear starts. The list's distances and energies, per Np, are from rougher runs with fewer k-points, on the structure relaxed from parallel spins. With the full k-points, and relaxed only where that promised a gain, the best other state lies within 0.1 meV per Np of it. The gap depends on the order: in r²SCAN+U and on the same k-points, another state, with opposed spins and no net moment, has a gap that is 0.12 eV wider. The list leaves out further states, from 0.0 up.", "The electrons with a U may settle in several states, and this is the lowest that a search found in this cell. A run that starts from free atoms' orbitals, with high parallel spins, ends instead in another insulating state. That lies 18 meV per atom above the lowest state that a search of the orbitals finds, with both on a starting guess that a learned potential had relaxed and DFT hadn't."]}}